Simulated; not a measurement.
{"formula": "BaSn5Te6", "space_group": "C2/m", "property": "electric field gradients and quadrupole couplings", "method": {"name": "r²SCAN+rVV10", "program": "dft", "known_error": "In our tests on 74 crystals, 83 quadrupole couplings of various elements lay typically 10% from the measured ones, and within 25% four times in five, though small ones can be far off."}, "notes": ["The gradients are for atoms at rest. Vzz is the tensor's principal value of largest size. A coupling is the size of eQVzz/h, for the isotope's tabulated quadrupole moment Q (Stone, IAEA, INDC(NDS)-0833, 2021). A site's number counts its element's sites in the structure's order.", "Spin–orbit coupling is left out, which can move the gradients at and beside Sn and Te. In our tests it moved some heavy elements' by next to nothing, and Bi's in Bi₂Se₃ by over half.", "The remaining notes are on the crystal's structure and ground state.", "Without spin–orbit coupling, a narrow gap in r²SCAN+rVV10 of a compound of Sb, Te, Hg or Tl can be too wide as well as too narrow.", "With spin–orbit coupling a gap in r²SCAN+rVV10 is usually too narrow, so it needn't be nearer the real one than the gap without."], "caution": "Some of these results are doubtful; see the notes after them.", "structure": {"cell": {"a": 7.958, "b": 13.688, "c": 7.897, "beta": 109.41}, "sites": [["Ba", "2a", 0, 0, 0], ["Sn", "2d", 0, 0.5, 0.5], ["Sn", "4g", 0, 0.3349, 0], ["Sn", "4h", 0, 0.1647, 0.5], ["Te", "4i", 0.267, 0, 0.747], ["Te", "8j", 0.2378, 0.3254, 0.7396]], "relaxed_in": "r²SCAN+rVV10", "starting_structure": "a calculated one from the Alexandria database"}, "values": {"sites": {"Ba": {"Vzz_1e21_V_per_m2": -1.05, "asymmetry": 0.11, "Vzz_axis": "at 24° to its shortest bond (to Te)", "isotope": "137Ba", "quadrupole_coupling_size_MHz": 6.01, "highest_NQR_line_MHz": 3.01}, "Sn1": {"Vzz_1e21_V_per_m2": -1.5, "asymmetry": 0.8}, "Sn2": {"Vzz_1e21_V_per_m2": 1.27, "asymmetry": 0.23}, "Sn3": {"Vzz_1e21_V_per_m2": 1.33, "asymmetry": 0.34}, "Te1": {"Vzz_1e21_V_per_m2": -14.9, "asymmetry": 0.07}, "Te2": {"Vzz_1e21_V_per_m2": -13.3, "asymmetry": 0.11}}}, "ground_state": {"method": "r²SCAN+rVV10", "program": "dft", "energy_above_hull_meV_per_atom": 41, "magnetic_order": "none"}, "notes_on_the_results": {"notes": ["Where the asymmetry is near 1, Vzz's sign and axis say little."]}, "run_times": {"this_property": ["r²SCAN+rVV10 single point with electric field gradients (12 atoms, 96 k-points): 14 s on 16 vCPUs (AMD EPYC)."]}}